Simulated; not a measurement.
{"formula": "Sc2Fe3Rh", "space_group": "P6_3/mmc", "property": "magnetic ground state among collinear orders", "method": {"name": "r²SCAN", "program": "dft", "known_error": "On metals of V to Ni other than oxides and halides in our tests, it told rightly whether a magnet has a net moment or is an antiferromagnet in 82 of 96, made strong magnets' net moments 14% too large on average, and gave moments to 13 of 22 that have no magnetic order. Its competing phases and elements may have used any of our builds. Put on one zero, their energies agreed within 0.13 meV per atom in nine of ten, but about one magnetic run in fifty ended in another state."}, "notes": ["The moments are spins alone, and a site's is that within a sphere whose radius is about 0.4 of its atom's shortest bond.", "Moments that are too large can reverse the polarisation's sign, as they do in iron.", "r²SCAN puts the magnetic metals Cr, Fe and Co too low in energy beside many of their compounds, so one that has been made can seem unstable, most of all where that element is among its competing phases.", "In our tests r²SCAN made most magnetic metals' net moments too large, a few by over half. A weak moment can be several times too large, and even a large one may not be real."], "caution": "Some of these results are doubtful; see the notes after them.", "values": {"magnetic_order": "ferrimagnetic", "kind_of_order_is_decided_in_this_method": true, "net_moment_μB_per_formula_unit": 6.43, "magnetisation_T": 0.82, "site_moments_μB": {"Sc": -0.58, "Fe": 2.73, "Rh": 0.59}, "spin_polarisation_at_fermi_level_percent": -13, "list_of_orders": [{"order": "parallel spins on Fe with Sc opposed", "energy_meV_per_magnetic_atom": 0}, {"order": "spins opposed in none of the Fe–Fe pairs at 2.44 Å, none at 2.56 Å and half at 4.47 Å", "energy_meV_per_magnetic_atom": 56}, {"order": "spins opposed in none of the Fe–Fe pairs at 2.44 Å, none at 2.56 Å and all at 4.47 Å", "energy_meV_per_magnetic_atom": 103}, {"order": "spins opposed in none of the Fe–Fe pairs at 2.44 Å, 2/3 at 2.56 Å and 1/3 at 4.47 Å", "energy_meV_per_magnetic_atom": 128}]}, "structure": {"cell": {"a": 5.001, "c": 8.427}, "sites": [["Sc", "4f", "1/3", "2/3", 0.0626], ["Fe", "6h", 0.8291, 0.6582, 0.25], ["Rh", "2a", 0, 0, 0]], "relaxed_in": "r²SCAN", "starting_structure": "a calculated one from the Alexandria database"}, "ground_state": {"method": "r²SCAN", "program": "dft", "energy_above_hull_meV_per_atom": 78}, "notes_on_the_results": {"notes": ["By their coarse meshes of k-points, the list's energies can be several meV off.", "The polarisation is averaged over about 0.1 eV, and is negative since it favours the minority spin.", "This is the lowest state found from 11 collinear starts. The list's distances and energies, per Fe, are from rougher runs with fewer k-points, on the structure relaxed from parallel spins. With the two compared states relaxed and with the full k-points, the best other state whose large spins aren't parallel lies 51 meV per Fe higher. The list leaves out further states, from +137 up."]}}